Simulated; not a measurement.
{"formula": "InTe", "space_group": "R-3m", "property": "point defect", "of": {"defect": "F on Te's site"}, "method": {"name": "r²SCAN+rVV10 supercell at one k-point, searched from several starting structures in PBEsol, corrected for its size, and set against HSE06's band edges", "program": "VASP 6.6.1, with our DFT code for the band edges and the permittivity, and pydefect 0.10.1 for the correction"}, "notes": ["Charges from +1 to −1 were calculated, in a supercell of 48 atoms whose images lie 12.7 Å apart. There, at one mean-value k-point, away from Γ, VASP relaxed ten defect structures with PBEsol, and then, with r²SCAN+rVV10, the best at each charge that the defect held. A relaxation stops, often at its first step in the second functional, once it is predicted to gain under 4 meV more in the first or 8 meV in the second, and that gain is counted. One that runs out of steps may have up to 50 meV left. The size correction (after Kumagai and Oba) uses a static permittivity of 8.7 to 11.7 by axis.", "F₂ is taken as no richer than at 1000 K and 1 bar, and all else is at 0 K.", "Only the nearest neighbours are listed, so longer bonds may be left out.", "The remaining notes are on the crystal's structure and ground state.", "Without spin–orbit coupling, a narrow gap in r²SCAN+rVV10 of a compound of Sb, Te, Hg or Tl can be too wide as well as too narrow."], "values": {"host_band_gap_eV": 0.96, "stable_charges": [1, -1], "transition_levels": [{"charges": "+1/-1", "above_valence_band_eV": 0.28, "below_conduction_band_eV": 0.68}], "formation_energy_with_fermi_level_at_valence_band_top_eV": {"+1": 1.08, "0": 1.47, "-1": 1.63}, "formation_energy_with_fermi_level_in_mid_gap_eV": 1.15, "growth_for_these_energies": {"favours_the_defect": "most", "chemical_potentials_from_elements_at_0_K_eV": {"F": -3.77, "Te": -0.84}, "in_equilibrium_with": ["solid In₄Te₃ from the Materials Project", "solid InF₃ from the Materials Project"]}, "capture_of_a_carrier": {"charge_before": 1, "captures": "electron", "zero_phonon_line_eV": 0.57, "relaxation_energy_eV": 0.25, "mean_phonon_energy_meV": 10, "huang_rhys_factor": 26.2, "classical_barrier_to_nonradiative_capture_eV": 0.1, "emission_peak_if_radiative_eV": 0.32, "emission_width_at_300_K_eV": 0.27}}, "structure": {"cell": {"a": 4.317, "c": 26.71}, "sites": [["In", "6c", 0, 0, 0.052], ["Te", "6c", 0, 0, 0.2298]], "relaxed_in": "r²SCAN+rVV10", "starting_structure": "a calculated one from the Alexandria database"}, "ground_state": {"method": "r²SCAN+rVV10", "program": "our DFT code", "energy_above_hull_meV_per_atom": 0, "magnetic_order": "none"}, "notes_on_the_results": {"notes": ["Aligned by the mean electrostatic potential, HSE06's valence-band top lies 0.15 eV below r²SCAN+rVV10's, and its conduction-band bottom 0.21 eV above r²SCAN+rVV10's, whose gap is 0.59 eV with the supercell's settings. These values leave out spin–orbit coupling, which narrows the ground state's gap by 0.10 eV. Unless it is said below, a deep level stays put while those edges move, so its depth changes by that edge's shift.", "The level (+1/−1) takes more than one electron at once (negative U), and there the charge 0 lies 0.11 eV higher.", "At a charge of +1, it has 3 In at 2.36 to 2.45 Å, where Te had 3 In at 2.85 Å, and lies 1.1 Å off the site. At a charge of −1, it has 2 In at 2.13 to 2.28 Å, where Te had 3 In at 2.85 Å (of which 1 In is now 3.18 Å away), and lies 1.3 Å off the site, and 2 In atoms have moved 0.7 Å towards the defect's site.", "At a charge of +1 the defect can capture an electron from the conduction-band bottom, which frees 0.57 eV. The atoms then move, by 6.6 amu^½ Å in mass-weighted distance, and give 0.25 eV to phonons, so the emission peaks at 0.32 eV. Of that relaxation, 0.03 eV is the correction for the cell's size, mostly for the ions' polarisation beyond it. The motion and its forces are only those within the cell. By the forces that set off that motion, the phonons' mean energy is 10 meV, and so the Huang–Rhys factor is 26. That makes the band 0.12 eV wide at half its height in the cold, and 0.27 eV at 300 K. The two states' parabolas cross 0.10 eV up, which is the classical barrier to capture without light. Any error in HSE06's gap passes into these energies. This capture is at the level (+1/0), 0.38 eV above the valence-band top and 0.57 eV below the conduction-band bottom. That isn't among the levels above, since the state at a charge of 0 misses being stable by 0.11 eV where it comes nearest. In that state, with one unpaired electron and 45% of the atoms' spin on two In, it has 3 In at 2.29 to 2.57 Å, where Te had 3 In at 2.85 Å, and lies 1.0 Å off the site. Stiff modes rule the phonons' mean energy, so the Huang–Rhys factor is a lower bound. In our tests in GaN, this method's emission peaks were 0.15 to 0.9 eV too low."], "on_the_method": {"known_error": "Twenty donors' levels were 0.15 eV from measured ones on average, but the seven deeper than 0.1 eV were 0.4 off and the worst 1.4; formation energies were 0.5 eV off for Schottky and Frenkel pairs, nearly all in halides, and a like calculation of neutral oxygen vacancies was 0.8 eV off."}}, "run_times": {"this_property": ["Our DFT code, r²SCAN single point, 2 runs (4 atoms): 5 s (81 k-points) and 7 s (338 k-points) on 4 vCPUs (AMD EPYC).", "Our DFT code, r²SCAN single point with band energies, 2 runs (4 atoms, 196 k-points): 7 s (bands at 9 k-points) and 9 s (bands at 88 k-points) on 4 vCPUs (AMD EPYC).", "Our DFT code, HSE06 single point with band energies (4 atoms, 100 k-points, bands at 2 k-points): 6.8 min on 16 vCPUs (AMD EPYC).", "Our DFT code, r²SCAN single point with band energies (4 atoms, 196 k-points, bands at 4 k-points): 7 s on 4 vCPUs (AMD EPYC).", "Our DFT code, r²SCAN DFPT Γ-point phonons, permittivity and Born charges with their ground state (4 atoms, 338 k-points, further k-points of its own for the field's response): 43 s on 16 vCPUs (AMD EPYC).", "pydefect, finite-size charge corrections, 10 runs: 1 to 3 s each on 4 vCPUs (AMD EPYC), summing to 21 s.", "Its runs, timed or not, include those on the perfect crystal, and any on an element, but not those behind its hull of competing phases."]}}